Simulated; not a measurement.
{"property": "capture of carriers at a defect's level", "host": "β-Ga₂O₃", "formula": "Ga2O3", "space_group": "C2/m", "defect": "C on a site of O next to an interstitial Li", "symbol": "C_O–Li_i", "level": "(0/-1)", "lies_on": "site 2 of O's 3 kinds (4 Ga at a mean 2.01 Å in the crystal)", "series": ["Capture at the levels of C_O–Li_i in β-Ga₂O₃", "Capture at the (0/-1) level of C_O in β-Ga₂O₃, alone and with a neighbouring defect", "Capture at the (0/-1) level of Li_i in β-Ga₂O₃, alone and with a neighbouring defect"], "method": "Every value is calculated by DFT, and not measured, in our plane-wave PAW DFT code. Each is under its method's name: the screened hybrid HSE06; DD-r²SCAN, which is r²SCAN with a share of 1/ε∞ = 0.265 of unscreened exact exchange; the middle-range hybrid HISS; or plain r²SCAN, whose gap is too narrow. The cell has 170 sites, on r²SCAN's lattice, with one mean-value k-point and smooth cutoffs centred on 510 eV (HSE06 and HISS) and 540 eV (DD-r²SCAN and r²SCAN). Each charge's start came from a search of many sites, shapes and spins in r²SCAN and HSE06, on an earlier build. HSE06 relaxed those starts. To find two states that a downhill path joins, one charge's structure is then given the other charge and relaxed. Each method relaxed both states at those spins, and followed each along the line through the minima, with closed shells kept unpolarised. Lower electronic states were searched for at both minima's structures, and not at the other points. The points take a looser SCF tolerance than the default, which moved a test's energy by under 0.2 meV. Where the carrier leaves its orbital on the defect, the difference of the two curves is extended as a straight line. Levels have Kumagai and Oba's correction (Phys. Rev. B 89, 195205), and count from that method's own band edges. The ions beyond the cell are added, as a second vibration that a point charge displaces, to the relaxation energies, Huang–Rhys factors, light, barriers and cross-sections. Cross-sections follow Alkauskas, Yan and Van de Walle (Phys. Rev. B 90, 075202), on each method's anharmonic curves. All take HSE06's electron–phonon coupling with the bands within 26 meV of the edge, uncorrected for the cell's charge, and a point charge's Sommerfeld factor at HSE06's harmonic mean mass. That analysis is by our own code. There is no spin–orbit coupling, dispersion term, vibrational entropy or narrowing of the gap by vibrations.", "lab_check": {"result": "This kind missed most of the marks that were set before it was compared with measurements. Only its levels passed. The figures are HSE06's, mostly for Si, Ge and GaN, and no gate oxide or silicon nitride was checked.", "levels": "Passed in HSE06 and DD-r²SCAN, and missed in the other two. 55 of 57 were found, and missed by 0.13 eV on average (10% of the gap), and by up to 0.67. DD-r²SCAN's missed by 0.13, HISS's by 0.18 and r²SCAN's by 0.28. Differences within a host missed by 0.14 eV, which is 90% of their mean size, though those over 0.2 eV had the right sign in 93% of pairs. The only three in oxides (Ga₂O₃ and ZnO) were all about 0.4 eV too shallow (34 to 71% of their depth). HSE06's gaps of GaN and AlN are 8% too narrow, and the other hybrids' 5 to 16% too wide. Oxides' gaps may be further off.", "relaxation_energies": "Missed. 20 were too large by 0.17 eV on average (53% of the measured mean), as an offset and not a factor, and the other hybrids' were larger still. In GaN about 0.07 eV of that comes from how the measured ones are defined. Changes within a host were good to 28%, and those over 0.1 eV had the right sign in 96% of pairs. Ten phonon energies were 37% too low, largely as they leave out the ions beyond the cell.", "light": "Missed. All 16 energies were too low, by 0.45 eV on average (17%; DD-r²SCAN's missed by 12% and HISS's by 11%) and by up to 1.3 in ZnO, though changes over 0.2 eV within a host all had the right sign. Ten widths in GaN were within 11% on average, but their order was unreliable.", "cross_sections": "Missed badly. 30 of 44 got a value. The 16 that release under three times their relaxation energy were off by a median factor of 10, and by up to 10⁵. The other 14 were off by a median factor of about 6,000, and by up to 10¹⁰ or more, nearly all too low, as were all 7 at attractive centres.", "barriers": "Missed. The cross-sections' own had a value for only 11, which missed by 0.02 eV on average, or as much as their size. Of the 16 classical barriers on the curves, 8 were under 0.1 eV, and the rest were 0.12 to 2.3 eV. So a high barrier or a small cross-section here doesn't show that the real capture is slow."}, "known_error": "A random sample, of 69 levels of 25 defects, was repeated in HSE06 in a cell about twice as large, at one k-point. In gaps over 2 eV the levels moved by 0.3% of the gap on average, the relaxation energies by 1.5% of their mean and the barriers by 5% of theirs. In narrower gaps those were 1.3%, 7% and 27%, the last mostly in a few cases. Cross-sections typically moved under twofold, but at worst by over 10⁵ (in Ge). By the later, fuller set of those repeats, about one in nine distances between the minima, and one in seven Huang–Rhys factors, moved by 10% or more. Searching 26 crossings in all coordinates changed their barriers by about 20% of their mean, and lowered 5 by over 0.1 eV. In a small cell, VASP's HSE06 repeated 172 sums of the two relaxation energies to 0.3% of their mean in the wider gaps, and to 0.5% in the narrower. In one more it ended in another electronic state, and was 55% higher. A barrier that rests on an extended curve is rough. Searching 61 defects again, with three times the random moves, found a lower state at 7 of their 183 stable charges (4%).", "definitions": "Q is the mass-weighted distance along the straight line from the higher charge's minimum (x = 0) to the lower's (x = 1). A charge's relaxation energy is its energy at the other's structure above its own minimum. Its phonon energy is from the cell's curvature along Q about that minimum, and its Huang–Rhys factor counts the phonons in its relaxation. A barrier on the curves is the least classical energy at which the two states meet, with the carrier at its band's edge. Tunnelling or a crossing off the line can make a real activation energy far lower, and a repulsive centre's field adds to it. Marcus's is (released − λ)²/4λ, for the mean relaxation energy λ, where the two are within twofold. A capture is inverted if it releases more than the final charge's relaxation energy. Light's energies are vertical ones, between the level and that band's edge. They're given where they lie in the gap and both charges keep the carrier on the defect, and don't show that it glows. A width is at half height, for a Gaussian. It takes one vibration along the line for all those in the cell, and so is narrower than they would give wherever soft and stiff ones both take part. A cross-section is for direct capture by many phonons alone, into one final structure, and is the coefficient over √(3kT/m), with the density-of-states mass. It leaves out capture through excited or hydrogen-like states, other vibrations, Auger capture and light, so a real one can be far larger. The carrier is taken to be in its band, though many oxides trap holes by themselves. A host's atom between the sites, with an empty site beside it, has sometimes just swung aside by about 1 Å, with its bonds whole. A small v is a vacancy.", "notes_with_values_in_HSE06_unless_they_name_another_method": ["In this host HSE06 traps a hole with no defect, about 0.24 eV from its band's edge. So a defect binds one only by as much as its level is deeper than that.", "Some of these results are doubtful; see the notes after them."], "band_gap_eV": {"HSE06": 4.21, "DD-r²SCAN": 5.54, "HISS": 5.39, "r²SCAN": 3.02}, "level_above_valence_band_eV": {"HSE06": 2.87, "DD-r²SCAN": 3.71, "HISS": 3.58, "r²SCAN": 2.09}, "distance_between_the_minima_u½Å": {"HSE06": 2.37, "DD-r²SCAN": 2.53, "HISS": 2.67, "r²SCAN": 2.24}, "longest_move_of_an_atom_Å": {"HSE06": 0.15, "DD-r²SCAN": 0.16, "HISS": 0.17, "r²SCAN": 0.14}, "part_of_each_relaxation_energy_from_ions_beyond_the_cell_eV": 0.3, "states": [{"charge": 0, "net_spin_μB": 1, "structure_in_HSE06": "One C lies on a 4-fold site of O, with 4 Ga at 1.93 to 2.24 Å and 1 Li at 2.17 Å. One Li lies between the sites, with 3 O at 1.78 to 1.89 Å, 1 C at 2.17 Å and 2 Ga at 2.27 to 2.33 Å. Those two atoms are 2.17 Å apart.", "relaxation_energy_eV": {"HSE06": 1.08, "DD-r²SCAN": 1.17, "HISS": 1.23, "r²SCAN": 0.98}, "phonon_energy_meV": {"HSE06": 34, "DD-r²SCAN": 33, "HISS": 33, "r²SCAN": 33}, "Huang_Rhys_factor": {"HSE06": 27.0, "DD-r²SCAN": 30.0, "HISS": 32.0, "r²SCAN": 24.0}}, {"charge": -1, "net_spin_μB": 0, "structure_in_HSE06": "One C lies on a 4-fold site of O, with 4 Ga at 1.89 to 1.98 Å and 1 Li at 2.21 Å. One Li lies between the sites, with 3 O at 1.79 to 1.88 Å, 1 C at 2.21 Å and 2 Ga at 2.26 to 2.31 Å. Those two atoms are 2.21 Å apart.", "relaxation_energy_eV": {"HSE06": 1.19, "DD-r²SCAN": 1.3, "HISS": 1.39, "r²SCAN": 1.07}, "phonon_energy_meV": {"HSE06": 39, "DD-r²SCAN": 39, "HISS": 39, "r²SCAN": 38}, "Huang_Rhys_factor": {"HSE06": 27.0, "DD-r²SCAN": 29.0, "HISS": 32.0, "r²SCAN": 24.0}}], "electron_capture": {"reaction": "C_O–Li_i(0) + e⁻ → C_O–Li_i(-1)", "centre": "neutral", "energy_released_eV": {"HSE06": 1.34, "DD-r²SCAN": 1.83, "HISS": 1.81, "r²SCAN": 0.93}, "barrier_on_the_curves_eV": {"HSE06": 0.0, "DD-r²SCAN": 0.05, "HISS": 0.03, "r²SCAN": 0.0}, "Marcus's_barrier_eV": {"HSE06": 0.01, "DD-r²SCAN": 0.07, "HISS": 0.05, "r²SCAN": 0.0}, "emitted_light_eV": {"HSE06": 0.15, "DD-r²SCAN": 0.53, "HISS": 0.42}, "absorbed_light_that_frees_the_carrier_eV": {"HSE06": 2.42, "DD-r²SCAN": 3.0, "HISS": 3.04, "r²SCAN": 1.9}, "doubts_on_the_cross_section": "The coupling along the line is very weak, as it is where symmetry forbids it, so other vibrations, or a band just past the edge, may carry the capture.", "direct_multiphonon_cross_section_at_300_K_cm²": {"HSE06": 1.2e-17, "DD-r²SCAN": 3.9e-18, "HISS": 7.4e-18, "r²SCAN": 9.7e-18}, "its_range_among_the_hybrids_in_decades": 0.5, "in_HSE06": {"coupling_eV_per_u½Å": 0.0015, "coupling_taken_at": "C_O–Li_i(-1)", "Sommerfeld_factor_at_300_K": 1.0, "coefficient_at_300_K_cm³_per_s": 2.8e-10, "cross_section_cm²": {"150 K": 1.8e-17, "450 K": 9.3e-18}, "its_activation_energy_near_300_K_eV": -0.02}}, "hole_capture": {"reaction": "C_O–Li_i(-1) + h⁺ → C_O–Li_i(0)", "centre": "attractive", "energy_released_eV": {"HSE06": 2.87, "DD-r²SCAN": 3.71, "HISS": 3.58, "r²SCAN": 2.09}, "barrier_rests_on_an_extended_curve_in": "HSE06, DD-r²SCAN, HISS and r²SCAN", "Marcus's_barrier_eV": {"HSE06": 0.67, "DD-r²SCAN": 1.24, "HISS": 0.98, "r²SCAN": 0.28}, "emitted_light_eV": {"HSE06": 1.79, "DD-r²SCAN": 2.54, "HISS": 2.35, "r²SCAN": 1.12}, "its_width_at_0_K_eV": {"HSE06": 0.51, "DD-r²SCAN": 0.52, "HISS": 0.52, "r²SCAN": 0.49}, "absorbed_light_that_frees_the_carrier_eV": {"HSE06": 4.05, "DD-r²SCAN": 5.01, "HISS": 4.97}, "doubts_on_the_cross_section": "An attractive centre often captures much faster through its hydrogen-like states.", "direct_multiphonon_cross_section_at_300_K_cm²": {"HSE06": 1.8e-21, "DD-r²SCAN": "under 1e-24", "HISS": "under 1e-24", "r²SCAN": 3.3e-17}, "in_HSE06": {"coupling_eV_per_u½Å": 0.014, "coupling_taken_at": "C_O–Li_i(0)", "Sommerfeld_factor_at_300_K": 28.0, "coefficient_at_300_K_cm³_per_s": 1.1e-14, "cross_section_cm²": {"150 K": 3.7e-22, "450 K": 1.5e-20}, "its_activation_energy_near_300_K_eV": 0.11}}, "agreement_between_methods": {"the_level_lies": {"in the gap's upper half": "HSE06, DD-r²SCAN, HISS and r²SCAN"}, "the_lower_barrier_on_the_curves_is": {"the electron's": "HSE06, DD-r²SCAN, HISS and r²SCAN"}, "the_electron's_capture_is": {"inverted": "HSE06, DD-r²SCAN and HISS", "not inverted": "r²SCAN"}, "the_hole's_capture_is": {"inverted": "HSE06, DD-r²SCAN, HISS and r²SCAN"}, "range_of_λ_among_the_hybrids_as_percent_of_its_mean": 14}, "atoms_in_HSE06": {"orbital_that_takes_the_carrier": "By Löwdin's projections at x = 0.5 and one k-point, which can make like atoms differ, it has 55% on C1 (mostly p) and 9% on Ga4 (mostly p), and 2% on the half of the atoms that is furthest from the defect.", "bonds_and_near_distances_that_change_most_Å_from_0_to_-1": ["Ga4–C1 2.236 → 1.982", "Ga4–O4 2.052 → 2.196", "O6–Ga4 2.121 → 2.219", "Ga5–O6 2.093 → 2.003", "Ga4–O5 1.932 → 1.997", "Ga2–O3 2.142 → 2.206"], "columns": "atom | place at x = 0, in Å from the defect's middle | move to x = 1, in Å | moments at x = 0 and 1, in μB | Bader charges likewise", "nearest_atoms": ["C1 | 0.25 -0.05 1.06 | -0.01 0.08 0.10 | 0.55 0.00 | -1.42 -1.69", "Li1 | -0.25 0.05 -1.06 | -0.01 -0.03 0.06 | 0.01 0.00 | 0.86 0.86", "O1 | 1.32 0.03 -1.89 | -0.02 0.01 0.03 | 0.00 0.00 | -1.40 -1.40", "O2 | -1.33 1.56 -0.76 | 0.02 0.01 -0.01 | 0.00 0.00 | -1.39 -1.39", "O3 | -1.30 -1.49 -0.76 | -0.01 -0.03 -0.01 | 0.02 0.00 | -1.38 -1.39", "Ga1 | 1.84 0.02 -0.03 | -0.06 0.02 0.09 | 0.04 0.00 | 1.75 1.70", "Ga2 | -1.71 0.03 0.69 | 0.03 0.00 0.07 | 0.03 0.00 | 1.88 1.83", "Ga3 | 0.18 -1.42 2.57 | 0.01 0.02 -0.04 | 0.05 0.00 | 1.91 1.85", "Ga4 | 0.12 1.53 2.63 | 0.08 -0.07 -0.10 | 0.10 0.00 | 1.96 1.84", "O4 | -1.81 1.61 1.93 | -0.08 0.05 -0.04 | 0.03 0.00 | -1.35 -1.36", "O5 | -0.25 0.05 3.81 | -0.03 -0.02 0.03 | 0.01 0.00 | -1.34 -1.35", "O6 | 0.29 3.04 1.15 | 0.00 0.12 -0.04 | 0.04 0.00 | -1.34 -1.35", "Ga5 | 0.14 4.58 2.56 | 0.01 -0.03 -0.02 | 0.00 0.00 | 2.05 2.05"]}, "curves_in_HSE06": {"columns": "x | Q in u½Å | the cell's energy in eV above its own minimum, of C_O–Li_i(0) | of C_O–Li_i(-1). Brackets mark a point that the curve leaves out, as one charge's electrons are changing their state there or before it, and a dash one that wasn't obtained.", "points": ["-1.89 | -4.49 | 2.596 | –", "-1.38 | -3.27 | 1.396 | (4.013)", "-0.90 | -2.13 | 0.596 | 2.827", "-0.43 | -1.01 | 0.137 | 1.713", "0.00 | 0.00 | 0.000 | 0.888", "0.25 | 0.59 | 0.048 | 0.516", "0.50 | 1.19 | 0.193 | 0.237", "0.75 | 1.78 | 0.438 | 0.061", "1.00 | 2.37 | 0.780 | 0.000", "1.38 | 3.28 | (1.442) | 0.156", "1.74 | 4.13 | – | 0.623", "2.08 | 4.95 | – | 1.427", "2.42 | 5.75 | – | 2.634"]}, "host_crystal": {"primitive_cell_Å": ["0.0000 3.0398 0.0000", "-1.3888 0.0000 5.6410", "6.1283 -1.5199 0.0022"], "supercell_matrix": [[-2, -2, -1], [-4, 1, 0], [1, -1, -2]], "nearest_image_Å": 12.6, "means_over_directions_in_r²SCAN": {"optical_permittivity": 3.78, "static_permittivity": 11.0, "mean_longitudinal_optical_phonon_meV": 80}, "masses_of_one_band_and_valley_in_HSE06": {"electron": {"density_of_states": 0.27, "harmonic_mean": 0.27}, "hole": {"density_of_states": 3.7, "harmonic_mean": 3.6}}}, "notes_on_the_results": {"notes_with_values_in_HSE06_unless_they_name_another_method": ["C_O–Li_i(0) is never the lowest charge (a negative U), by at least 0.46 eV: +1 and -1 are equal at 3.32 eV from the valence band's edge, though their lowest states and its own aren't all on one kind of site."]}, "run_times": ["HSE06 relaxation and search for lower electronic states in our DFT code, 3 runs (171 atoms): 22 to 41 s each on one H100.", "HSE06 in our DFT code: both charges' relaxations, the points of both curves, and the searches for lower electronic states (171 atoms): 190 s on one H100.", "HSE06 relaxation of the perfect supercell, and band edges in the primitive cell, in our DFT code (170 atoms): 19 s on one H200.", "HSE06 electron–phonon couplings with the band edges in our DFT code (171 atoms): 164 s on one H100.", "DD-r²SCAN in our DFT code: both charges' relaxations, the points of both curves, and the searches for lower electronic states (171 atoms): 277 s on one H100.", "DD-r²SCAN relaxation of the perfect supercell, and band edges in the primitive cell, in our DFT code (170 atoms): 17 s on one H200.", "HISS in our DFT code: both charges' relaxations, the points of both curves, and the searches for lower electronic states (171 atoms): 307 s on one H100.", "HISS relaxation of the perfect supercell, and band edges in the primitive cell, in our DFT code (170 atoms): 51 s on one H200.", "r²SCAN in our DFT code: both charges' relaxations, the points of both curves, and the searches for lower electronic states (171 atoms): 1,217 s on 32 vCPUs (AMD EPYC 9755).", "r²SCAN relaxation of the perfect supercell, and band edges in the primitive cell, in our DFT code (170 atoms): 20 s on 32 vCPUs (AMD EPYC)."]}